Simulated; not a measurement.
{"formula": "MgNi4O8", "space_group": "R-3m", "property": "Bader charges", "method": {"name": "r²SCAN+U (U = 2.4 eV on Ni), with Bader's analysis of the density", "program": "our DFT code", "known_error": "In our tests on over 100 crystals, our DFT code's and VASP's mean charges of an element differed by 0.01 e in the median, and by about 0.3 e at most, in perchlorates, where our DFT code's match a calculation with all the electrons."}, "notes": ["Sites are numbered by element in the order of the structure's list, and are given only where an element's atoms differ by 0.05 e or more.", "A Bader charge is not an oxidation state: in a salt it's usually smaller, and in an alloy it also counts how the atoms share the space.", "Our own script averages the atoms' charges, and gives any maximum of the density on a bond between two like atoms of a non-metal or metalloid to those atoms.", "The remaining notes are on the crystal's structure and ground state.", "In our tests on oxides of divalent Mn or Ni, the gap in r²SCAN with a U was mostly too narrow, by up to 1.8 eV.", "r²SCAN+U can choose the wrong magnetic order, or give one to a crystal that really has none."], "values": {"mean_charges_e": {"Mg": 1.76, "Ni": 1.48, "O": -0.96}, "charges_of_unlike_sites_e": {"Ni1": 1.39, "Ni2": 1.51, "O1": -0.79, "O2": -1.02}, "mean_basin_volumes_Å3": {"Mg": 4.4, "Ni": 7.3, "O": 12.5}}, "structure": {"cell": {"a": 5.657, "c": 14.46}, "sites": [["Mg", "3a", 0, 0, 0], ["Ni", "3b", 0, 0, 0.5], ["Ni", "9e", 0.5, 0, 0], ["O", "6c", 0, 0, 0.2679], ["O", "18h", 0.1535, 0.8465, 0.5972]], "relaxed_in": "r²SCAN+U (U = 2.4 eV on Ni)", "starting_structure": "a calculated one from the Materials Project"}, "ground_state": {"method": "r²SCAN+U", "program": "our DFT code", "energy_above_hull_meV_per_atom": 57, "magnetic_order": "antiferromagnetic"}, "run_times": {"this_property": ["Our DFT code, r²SCAN+U single point with Bader charges (26 atoms, 200 k-points, spin-polarised): 42 s on 16 vCPUs (AMD EPYC)."]}}